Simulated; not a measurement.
{"formula": "ScCuGa", "space_group": "P-6m2", "property": "Bader charges", "method": {"name": "r²SCAN, with Bader's analysis of the density", "program": "our DFT code", "known_error": "In our tests on over 100 crystals, our DFT code's and VASP's mean charges of an element differed by 0.01 e in the median, and by about 0.3 e at most, in perchlorates, where our DFT code's match a calculation with all the electrons."}, "notes": ["A Bader charge is not an oxidation state: in a salt it's usually smaller, and in an alloy it also counts how the atoms share the space.", "Our own script averages the atoms' charges, and gives any maximum of the density on a bond between two like atoms of a non-metal or metalloid to those atoms.", "Electrons between the atoms, as in an electride, count as an atom's unless the density has a maximum there."], "structure": {"cell": {"a": 4.217, "c": 3.198}, "sites": [["Sc", "1a", 0, 0, 0], ["Cu", "1d", "1/3", "2/3", 0.5], ["Ga", "1f", "2/3", "1/3", 0.5]], "relaxed_in": "r²SCAN", "starting_structure": "a calculated one from the Alexandria database"}, "values": {"mean_charges_e": {"Sc": 1.56, "Cu": -0.8, "Ga": -0.77}, "mean_basin_volumes_Å3": {"Sc": 11.3, "Cu": 17.9, "Ga": 20.0}}, "ground_state": {"method": "r²SCAN", "program": "our DFT code", "energy_above_hull_meV_per_atom": 18, "magnetic_order": "none"}, "notes_on_the_results": {"notes": ["The remaining notes are on the crystal's structure and ground state.", "The crystal lies 18 meV per atom above another structure of this formula, one from Alexandria in space group Imm2."]}, "run_times": {"this_property": ["Our DFT code, r²SCAN single point with Bader charges (3 atoms, 5,376 k-points): 77 s on 4 vCPUs (Intel Xeon)."]}}